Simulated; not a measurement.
{"material": "amorphous SiO₂/largely crystalline HfO₂ with an oxide layer of 50% Gd and 50% Sm, at 3.6×10¹⁴ cations/cm²", "family": "thinner and thicker dipole layers between amorphous silica and largely crystalline hafnia", "design": {"dopant": "Sm", "codopant": "Gd", "share": 50, "cations": 4}, "added_cations_1e14_per_cm2": {"Gd": 1.81, "Sm": 1.81}, "method": "Learned potentials made this structure. NEP89 quenched the two films, and PET-MAD relaxed them, and then, with every mass set to 25 u, melted the middle of the stack at 5000 K, held it at 3200 K for 4.5 ps, cooled it to 1400 K in 9 ps and then to 100 K, and relaxed it. r²SCAN in VASP at 420 eV (PAW, Γ point, dipole correction) then relaxed it for up to 12 steps, towards 0.12 eV/Å. Atoms tagged 0 stayed where the potentials put them, and those tagged 2 moved as one body. A threshold shift is the vacuum step of a blank, which is the same stack with a layer of HfO₂, less this stack's. The learned potential is poor for open 4f shells, so it melted Y in place of Gd, and only the DFT relaxation tells the two apart. There Gd is trivalent, with its 4f electrons held in the core, so their levels are left out of the gap. The learned potential is poor for open 4f shells, so it melted Y in place of Sm, and only the DFT relaxation tells the two apart. There Sm is trivalent, with its 4f electrons held in the core, so their levels are left out of the gap. Our DFT code has no PAW file of Eu, Gd or Yb with 4f in the core, so VASP calculated these cells. The undoped ones are our DFT code's. The blank's layer has as many cations as this one. What HSE06 adds to the blank is taken from a blank with eight. No cell was tested for whether bonds still join the silica to the hafnia.", "check_against_measurements": "At this dose the method failed its check. With La, Al and Y, mean shifts from the blank were 0.165 V off, where predicting no shift gives 0.166, though the three came out in the measured order. From the stack with no layer, which wasn't the check's zero, they were 0.05 V off. The measured values were interpolated or scaled from other doses, and the other elements and quantities are unchecked at this one. Measured with Gd alone, in other stacks: about −0.35 V from a cap of unknown dose, though +0.11 V without the gate's silicon overlayer (Caraveo-Frescas et al., Applied Physics Letters, 2012). No measured shift was compared for Sm.", "limits": "There is no silicon channel, gate metal or fixed charge, and the layer was put at the interface by hand. The potentials have no explicit long-range electrostatics. PET-MAD's energies favour large dipoles more than r²SCAN's do, so it probably exaggerates differences between layers. The slab's free faces can set its gap. The melt's height is fixed by an assumed volume for each oxide, which the added thickness mostly repeats.", "note": "This is one small glass. Its step scatters from glass to glass by 0.6 to 1.2 V, depending on the layer, so only the mean of many is a prediction. A state's shares are of its weight inside VASP's PAW spheres, and another division would give other shares.", "caution": "Some of these results are doubtful; see the notes after them.", "zero_of_the_shifts": "The blank only adds HfO₂ to HfO₂, which should shift nothing, yet its vacuum step lies 0.21 ± 0.05 V from that of the stack with no layer, for an unknown cause. So the zero of these shifts is unsure by about that much, and those from the blank were mostly more negative than the measured ones.", "threshold_shift_of_all_cells_V": {"mean": -0.301, "standard_error": 0.076, "cells": 128, "mean_from_the_stack_with_no_layer": -0.088}, "r2SCAN": {"vacuum_step_hafnia_less_silica_eV": -1.169, "slab_gap_eV": 4.24, "highest_filled_state_shares": {"O": 0.97, "Si": 0.0, "Hf": 0.03, "Sm": 0.0, "Gd": 0.0}, "lowest_empty_state_shares": {"O": 0.16, "Si": 0.0, "Hf": 0.8, "Sm": 0.02, "Gd": 0.01}, "threshold_shift_V": -0.669, "largest_force_left_eV_per_angstrom": 0.098, "dopants": {"Gd": {"effective_coordination_number": 5.17, "oxygen_bond_angstrom": 2.264, "share_of_its_oxygens_on_Si": 0.7, "share_of_its_oxygens_on_Hf": 0.5}, "Sm": {"effective_coordination_number": 5.95, "oxygen_bond_angstrom": 2.37, "share_of_its_oxygens_on_Si": 0.46, "share_of_its_oxygens_on_Hf": 0.77}}, "Si_O_Si_bridges": 41, "oxygens_on_one_Si": 14, "O_O_bonds": 0}, "structure_from_the_learned_potentials": {"cell_angstrom": [10.5, 10.5, 28.0], "elements": "O Si Si O O Si Si O O Si O O O O O O Si Si O O O O O Si O O O O O Si O O Si Si Si O O O O O Si O Si O O Si O Si O O O O O O Si Si Si O Si O Si O O O O O Si Si Si O O O O O O O Hf O O Hf Hf O Hf O Hf O O Hf O O O Hf O O Hf O Hf O O Hf O O O O Hf O O O Hf Hf O O O Hf O Hf O Hf O O O Hf O Hf O Hf O O O Hf O O Hf O O Hf O Hf O O O Hf O O O O Sm O Sm Gd O O O Gd", "tags": "0111011010010010000011001111000001011000110100110100011000110100110110001221211212112121121222211112112222122112222121112112211212111221221121221111111111", "positions_angstrom": [[3.617, 1.126, 7.54], [10.173, 1.684, 11.759], [7.38, 2.061, 11.176], [7.77, 0.826, 10.162], [2.63, 7.328, 5.714], [6.943, 6.33, 11.971], [2.769, 2.023, 11.776], [6.095, 4.151, 5.951], [6.315, 5.42, 13.145], [1.507, 3.139, 6.336], [9.418, 0.23, 6.168], [1.913, 7.97, 10.271], [2.141, 4.634, 6.097], [0.182, 6.115, 6.16], [6.306, 2.963, 10.313], [10.441, 2.784, 6.004], [6.279, 2.517, 6.141], [1.749, 6.162, 6.49], [7.219, 9.412, 7.019], [8.988, 1.961, 8.09], [3.645, 0.703, 12.116], [8.897, 2.718, 11.514], [2.459, 2.173, 5.44], [8.832, 9.543, 7.12], [5.321, 9.676, 13.613], [4.471, 8.789, 11.181], [9.921, 7.767, 11.175], [2.847, 9.141, 13.33], [9.32, 8.074, 6.724], [2.61, 7.685, 8.809], [4.846, 8.746, 6.48], [6.202, 2.205, 7.74], [6.778, 5.261, 6.941], [9.54, 3.544, 15.304], [9.443, 6.507, 7.096], [10.391, 1.032, 10.275], [6.77, 1.491, 12.511], [1.699, 2.822, 7.931], [9.465, 6.393, 8.727], [7.808, 2.2, 5.689], [0.995, 7.115, 11.312], [5.729, 6.492, 10.93], [3.26, 8.761, 6.257], [0.466, 5.682, 10.705], [5.09, 1.649, 5.424], [9.194, 1.832, 6.466], [2.828, 1.973, 10.143], [4.108, 9.717, 12.522], [9.324, 9.931, 8.619], [8.191, 5.77, 11.072], [3.969, 6.852, 9.123], [2.619, 8.9, 7.735], [6.53, 4.688, 8.441], [1.394, 6.942, 12.84], [3.912, 3.198, 14.303], [3.077, 2.262, 8.567], [6.088, 8.315, 7.387], [6.265, 6.781, 6.896], [9.5, 6.313, 10.331], [1.182, 2.139, 12.18], [3.602, 1.123, 5.91], [3.445, 3.201, 12.719], [8.343, 5.433, 6.596], [1.749, 6.509, 8.097], [7.886, 9.766, 14.932], [7.276, 7.734, 12.711], [5.746, 3.326, 8.818], [9.126, 0.868, 9.287], [5.024, 7.664, 10.125], [5.972, 8.356, 9.019], [3.092, 10.142, 5.407], [4.138, 3.494, 8.668], [3.61, 7.124, 15.254], [0.278, 7.808, 20.57], [0.327, 9.559, 22.524], [6.734, 9.556, 18.918], [1.693, 9.557, 21.05], [1.343, 0.86, 16.765], [5.538, 3.161, 14.437], [6.942, 2.55, 21.068], [0.295, 7.644, 18.37], [5.53, 0.805, 20.58], [7.119, 4.469, 14.714], [4.164, 2.598, 17.814], [9.534, 4.301, 22.16], [4.257, 6.075, 18.036], [8.386, 9.555, 22.59], [0.039, 4.184, 18.48], [0.444, 2.766, 15.27], [8.053, 4.3, 20.781], [9.331, 4.525, 16.636], [6.942, 6.051, 21.068], [3.128, 9.555, 22.584], [8.388, 6.054, 22.59], [1.693, 2.556, 21.047], [9.519, 5.947, 18.697], [5.168, 7.962, 18.528], [4.15, 9.623, 18.441], [9.023, 4.465, 14.082], [6.945, 9.552, 21.064], [7.459, 6.377, 15.335], [1.292, 7.329, 16.497], [5.572, 2.55, 22.54], [5.526, 4.3, 20.582], [1.692, 6.057, 21.05], [2.808, 7.808, 20.766], [9.528, 2.536, 18.554], [8.056, 7.802, 20.776], [9.532, 7.803, 22.16], [5.503, 4.184, 18.399], [6.692, 6.04, 18.906], [5.528, 7.796, 20.581], [8.386, 2.55, 22.593], [9.534, 0.804, 22.159], [5.572, 6.049, 22.54], [1.831, 7.976, 14.466], [0.276, 4.306, 20.568], [5.25, 0.857, 18.444], [0.156, 9.061, 14.488], [8.317, 2.388, 15.255], [0.329, 2.556, 22.525], [2.391, 2.549, 16.645], [6.486, 2.531, 18.981], [4.275, 4.304, 22.162], [5.571, 9.553, 22.531], [2.739, 5.919, 16.757], [6.192, 8.037, 16.817], [2.81, 0.805, 20.764], [8.932, 7.958, 17.37], [4.275, 7.804, 22.162], [1.617, 6.187, 18.873], [6.56, 4.487, 16.776], [0.231, 0.916, 18.487], [2.806, 4.309, 20.766], [0.328, 6.054, 22.526], [7.692, 9.573, 17.011], [0.281, 0.81, 20.568], [4.276, 0.803, 22.16], [1.001, 9.478, 18.906], [1.571, 2.5, 18.876], [8.059, 0.803, 20.773], [8.0, 6.098, 17.313], [3.129, 2.556, 22.576], [3.129, 6.058, 22.581], [9.71, 0.599, 12.884], [3.314, 4.32, 15.361], [10.161, 0.653, 15.22], [3.408, 1.827, 15.031], [5.808, 7.681, 14.629], [8.998, 9.032, 13.058], [6.2, 0.531, 16.754], [9.316, 0.172, 17.218], [1.531, 4.334, 17.093], [6.393, 1.035, 14.526]]}, "structure_after_r2SCAN": {"cell_angstrom": [10.5, 10.5, 28.0], "elements": "O Si Si O O Si Si O O Si O O O O O O Si Si O O O O O Si O O O O O Si O O Si Si Si O O O O O Si O Si O O Si O Si O O O O O O Si Si Si O Si O Si O O O O O Si Si Si O O O O O O O Hf O O Hf Hf O Hf O Hf O O Hf O O O Hf O O Hf O Hf O O Hf O O O O Hf O O O Hf Hf O O O Hf O Hf O Hf O O O Hf O Hf O Hf O O O Hf O O Hf O O Hf O Hf O O O Hf O O O O Sm O Sm Gd O O O Gd", "tags": "0111011010010010000011001111000001011000110100110100011000110100110110001221211212112121121222211112112222122112222121112112211212111221221121221111111111", "positions_angstrom": [[3.617, 1.126, 7.54], [10.211, 1.643, 11.694], [7.396, 2.025, 11.142], [7.79, 0.79, 10.138], [2.63, 7.328, 5.714], [6.992, 6.121, 11.824], [2.792, 1.907, 11.743], [6.095, 4.151, 5.951], [6.413, 5.198, 13.008], [1.507, 3.139, 6.336], [9.418, 0.23, 6.168], [1.907, 7.913, 10.271], [2.141, 4.634, 6.097], [0.182, 6.115, 6.16], [6.327, 2.946, 10.298], [10.441, 2.784, 6.004], [6.279, 2.517, 6.141], [1.749, 6.162, 6.49], [7.219, 9.412, 7.019], [8.988, 1.961, 8.09], [3.574, 0.523, 12.067], [8.92, 2.666, 11.474], [2.459, 2.173, 5.44], [8.832, 9.543, 7.12], [5.387, 9.552, 13.528], [4.489, 8.632, 11.204], [9.998, 7.528, 11.199], [2.922, 8.951, 13.384], [9.32, 8.074, 6.724], [2.61, 7.685, 8.809], [4.846, 8.746, 6.48], [6.202, 2.205, 7.74], [6.778, 5.261, 6.941], [9.726, 3.364, 15.121], [9.443, 6.507, 7.096], [10.447, 1.068, 10.188], [6.78, 1.442, 12.461], [1.699, 2.822, 7.931], [9.465, 6.393, 8.727], [7.808, 2.2, 5.689], [1.089, 6.905, 11.259], [5.784, 6.337, 10.788], [3.26, 8.761, 6.257], [0.556, 5.497, 10.583], [5.09, 1.649, 5.424], [9.194, 1.832, 6.466], [2.863, 1.9, 10.12], [4.116, 9.578, 12.513], [9.324, 9.931, 8.619], [8.259, 5.541, 10.98], [3.969, 6.852, 9.123], [2.619, 8.9, 7.735], [6.53, 4.688, 8.441], [1.608, 6.645, 12.734], [4.04, 3.025, 14.22], [3.077, 2.262, 8.567], [6.088, 8.315, 7.387], [6.265, 6.781, 6.896], [9.573, 6.131, 10.295], [1.213, 2.083, 12.152], [3.602, 1.123, 5.91], [3.539, 3.053, 12.656], [8.343, 5.433, 6.596], [1.749, 6.509, 8.097], [7.985, 9.585, 14.82], [7.3, 7.543, 12.532], [5.746, 3.326, 8.818], [9.142, 0.869, 9.268], [5.064, 7.581, 10.104], [5.972, 8.356, 9.019], [3.092, 10.142, 5.407], [4.138, 3.494, 8.668], [3.64, 6.85, 15.171], [0.406, 7.505, 20.374], [0.455, 9.256, 22.329], [6.861, 9.241, 18.76], [1.821, 9.255, 20.854], [1.49, 0.593, 16.604], [5.654, 3.047, 14.36], [7.07, 2.248, 20.872], [0.378, 7.37, 18.208], [5.658, 0.503, 20.384], [7.306, 4.251, 14.546], [4.304, 2.325, 17.662], [9.661, 3.999, 21.964], [4.396, 5.792, 17.876], [8.513, 9.252, 22.394], [0.137, 3.9, 18.307], [0.619, 2.567, 15.128], [8.181, 3.998, 20.586], [9.5, 4.321, 16.463], [7.07, 5.749, 20.872], [3.256, 9.253, 22.388], [8.515, 5.752, 22.394], [1.82, 2.254, 20.851], [9.633, 5.668, 18.549], [5.301, 7.672, 18.363], [4.296, 9.329, 18.241], [9.23, 4.295, 13.9], [7.073, 9.25, 20.868], [7.613, 6.123, 15.169], [1.333, 7.05, 16.355], [5.7, 2.248, 22.345], [5.654, 3.998, 20.386], [1.819, 5.755, 20.854], [2.936, 7.505, 20.57], [9.677, 2.239, 18.334], [8.184, 7.5, 20.581], [9.66, 7.501, 21.964], [5.656, 3.904, 18.215], [6.826, 5.748, 18.738], [5.655, 7.494, 20.385], [8.514, 2.248, 22.398], [9.662, 0.502, 21.963], [5.7, 5.747, 22.345], [1.873, 7.693, 14.376], [0.404, 4.004, 20.372], [5.353, 0.584, 18.299], [0.203, 8.764, 14.262], [8.465, 2.246, 15.078], [0.457, 2.254, 22.33], [2.514, 2.294, 16.52], [6.61, 2.246, 18.801], [4.403, 4.002, 21.966], [5.699, 9.251, 22.335], [2.81, 5.665, 16.679], [6.344, 7.741, 16.674], [2.938, 0.502, 20.568], [9.049, 7.687, 17.221], [4.403, 7.501, 21.966], [1.744, 5.934, 18.686], [6.736, 4.237, 16.617], [0.38, 0.612, 18.313], [2.934, 4.007, 20.57], [0.456, 5.752, 22.33], [7.804, 9.295, 16.868], [0.409, 0.508, 20.372], [4.404, 0.501, 21.965], [1.139, 9.183, 18.728], [1.707, 2.199, 18.705], [8.187, 0.501, 20.578], [8.131, 5.841, 17.155], [3.257, 2.254, 22.381], [3.257, 5.755, 22.385], [9.75, 0.475, 12.723], [3.394, 4.089, 15.288], [10.247, 0.417, 15.065], [3.62, 1.604, 14.922], [5.818, 7.417, 14.477], [9.005, 8.89, 12.876], [6.339, 0.259, 16.658], [9.432, -0.143, 17.124], [1.659, 4.052, 16.994], [6.401, 0.86, 14.474]]}, "notes_on_the_results": {"known_limit": "Where our DFT code holds a lanthanide's 4f shell in the core, it uses pslibrary's PAW files with an added f projector. That projector was set by agreement with VASP, so a repeat in VASP isn't wholly independent. "}, "run_times": ["melt and quench of 2 cells with the learned potential PET-MAD, 64 runs (154 atoms): 2,703 to 4,880 s each on 4 vCPUs (AMD EPYC).", "r²SCAN relaxation in VASP, 128 runs (154 atoms): 825 to 3,685 s each on 16 vCPUs (AMD EPYC, Intel Xeon).", "HSE06 single point in VASP, 4 runs (154 atoms): 1,452 to 1,565 s each on 16 vCPUs (AMD EPYC)."]}